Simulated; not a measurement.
{"formula": "LiCeHf2N4", "space_group": "Cmcm", "property": "band gap", "method": {"name": "HSE06, without phonons or spin–orbit coupling", "program": "dft", "known_error": "In our tests HSE06 left no gap in two magnets that are measured to have one of about 1 eV or more."}, "notes": ["The calculation keeps the crystal's symmetry, so it could miss a gap that needs orbitals or charges to order, or atoms to pair.", "The remaining notes are on the crystal's structure and ground state.", "r²SCAN leaves the 4f electron of trivalent Ce at the Fermi level, which can make an insulator a metal. A partly filled 4f shell has several states in r²SCAN, and a calculation can end in one that is up to 0.1 eV per atom above the lowest.", "r²SCAN can give a metal moments that are too large, or that the real one lacks, and can choose the wrong order."], "caution": "The crystal's structure or ground state is in some doubt; see the notes after the results.", "structure": {"cell": {"a": 3.26, "b": 10.704, "c": 10.968}, "sites": [["Li", "4c", 0, 0.1609, 0.25], ["Ce", "4c", 0, 0.8929, 0.25], ["Hf", "8f", 0, 0.3668, 0.5567], ["N", "4a", 0, 0, 0], ["N", "4c", 0, 0.561, 0.25], ["N", "8f", 0, 0.2647, 0.111]], "relaxed_in": "r²SCAN", "starting_structure": "a calculated one from the Alexandria database"}, "values": {"band_gap_eV": 0.0, "sizes_of_the_largest_moments_within_atomic_spheres_μB": {"Ce": 0.91}}, "ground_state": {"method": "r²SCAN", "program": "dft", "energy_above_hull_meV_per_atom": 4, "band_gap_eV": 0.0, "band_gap_with_spin_orbit_eV": 0.0, "magnetic_order": "ferromagnetic", "kind_of_order_is_decided_in_this_method": false}, "notes_on_the_results": {"notes": ["The bands touch, cross or nearly do, so any gap is under 0.05 eV.", "The band edges aren't followed once the gap has closed, so how far the bands overlap or have crossed is unknown.", "It isn't counted as a half-metal in HSE06: the minority spin has a gap of 0.82 eV, but the Fermi level lies at or beyond its upper edge.", "The remaining notes are on the crystal's structure and ground state.", "The magnetic order is undecided, since an order that lay near or below parallel spins in rougher runs has no final run on this structure."]}, "run_times": {"this_property": ["HSE06 single point with band energies, 2 runs (16 atoms, 80 k-points, bands at 8 k-points, spin-polarised): 11 to 18 min each on 16 vCPUs (AMD EPYC).", "PBEsol+U single point, 2 runs (16 atoms, 18 k-points, spin-polarised): 6 s to 1.7 min each on 4 vCPUs (AMD EPYC).", "PBEsol+U search for the lowest filling of the orbitals (16 atoms, 18 k-points, spin-polarised, light settings): 20 s on 4 vCPUs (AMD EPYC).", "Together these used 7.7 vCPU-hours."]}}